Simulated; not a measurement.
{"step": "NHN* → NH* + N*", "face": "Ir(211)", "about": "Part of a network of reactions for the thermal atomic layer deposition of Ir on itself. The slab was cut from the crystal at rev-vdW-DF2's lattice (a = 3.859 Å), and is 8.5 Å thick, with its lowest 50% of atoms held. It has (111) terraces three atoms wide, between (100) steps. In rev-vdW-DF2's tests of this slab with Cl, CO and an adatom, a finer k-mesh than the energies' moved an energy of adsorption by up to 0.008 eV (0.4%), a wider cell (where the site was the same) by 0.009 eV (0.5%), and more held layers by 0.02 eV (1.2%), where the percentages are of those energies' mean size.", "method": "Plane-wave PAW DFT in our DFT code. rev-vdW-DF2 made the structures and vibrations, from starts that learned potentials proposed, and r²SCAN+rVV10, optB88-vdW and RPBE are single points on those structures. optB88-vdW is close kin to rev-vdW-DF2, so their agreement shows little, and RPBE has no dispersion, so it binds large fragments too weakly. A star marks what is adsorbed. Each fragment is alone in its cell on a clean face, where a film that grows is crowded and rough. Energies are electronic, with no zero-point energy unless they say so. The slab is Ir72, with its lowest 36 atoms held, in a cell of 1.09 nm² by 25 Å, with a dipole correction. Its k-mesh is 2×2 shifted for structures and 3×3 shifted for energies, which are extrapolated from a Gaussian smearing of 0.2 eV. Each energy had a search for lower electronic states. rev-vdW-DF2's also tested for a magnet, and the other methods have spin only where it found one. Wavenumbers are with the slab held still, so by the reduced mass the stretch of a bond to one of its atoms is too low, by up to about half where that atom is much the lighter. Reactants and products are each at their lowest found, and apart, from runs that aren't among those timed here. Atoms count as bonded within 1.22 times the sum of their covalent radii plus 0.1 Å, and hollows of different stacking aren't told apart.", "search": "The learned potential PET-MAD began 18 scans and 40 guesses with the bonds half made, and refined the lowest, which it also tried at 24 other places. Another learned potential climbed from 32 copies of the lowest tops. DFT tried 2 of the lowest paths, and a lower one may exist. Moves between sites and conformers are taken to be faster than the step. One calculator jumped between all these structures, which is the likely cause of any warning on its trajectory's energy.", "known_errors": ["Against 15 barriers of small molecules on Ru, Rh, Ir and NiAl, derived from measurements (three are those of functionals that match molecular beams, one of them RPBE), the mean absolute error was 0.41 eV (46% of the mean size) in rev-vdW-DF2, 0.50 (55%) in r²SCAN+rVV10, 0.35 (39%) in optB88-vdW and 0.16 (18%) in RPBE. On average rev-vdW-DF2 put the 7 from the gas 0.56 eV (77%) too low, the 5 splittings on the surface 0.29 eV (31%) too low and the 3 recombinations 0.28 eV (22%) too high. In rev-vdW-DF2, 29 differences between them of over 0.2 eV (0.87 on average) were 58% off, and 86% had the right sign. So rev-vdW-DF2 missed our pass mark (0.2 eV and 25%, with differences under 50% off and 85% right in sign). RPBE met it. Trends between faces are barely tested. No measured case had a halogen, a precursor or a large ligand, or was on Mo or a silicide.", "A random 162 steps were searched again on PET-MAD alone, about three times as hard and from another seed. In rev-vdW-DF2 its top was over 0.1 eV lower (about 14% of a typical barrier) in 24, and that much higher in 11. Only 10 of the lower ones were converged saddles that lead to the products, and those were at most 0.5 eV lower.", "As a test of the program alone, VASP made r²SCAN+rVV10 single points on the same structures for 1099 steps of smaller fragments without spin. Its barriers differed from our DFT code's by a mean 0.004 eV (0.6% of their mean size), and by at most 0.03."], "outcome": "The top is a saddle that was converged on DFT's forces, with a negative curvature along its mode. DFT relaxations from its two sides gave the structures before and after it. Those could stop at 0.05 eV/Å, so either may be a shelf and no true minimum.", "top_above_the_reactants_eV": {"rev-vdW-DF2": 0.59, "r²SCAN+rVV10": 0.53, "optB88-vdW": 0.68, "RPBE": 0.98, "range": "0.45 eV, 65% of their mean size (0.15 eV without RPBE)"}, "reaction_energy_eV": {"rev-vdW-DF2": -1.1, "r²SCAN+rVV10": -1.25, "optB88-vdW": -1.1, "RPBE": -1.03, "range": "0.22 eV, 20% of their mean size (0.15 eV without RPBE)", "signs": "agree"}, "rates": {"about": "By transition-state theory, at kT/h over the highest in free energy of the top and the two sides, with no tunnelling, diffusion or count of equivalent paths. Where two fragments meet, a constant is per site, and is to be multiplied by both coverages. The adsorbate's atoms vibrate harmonically on a rigid slab, with imaginary modes and those under 50 cm⁻¹ raised to that, which understates the entropy of what is loosely bound.", "°C": [200, 300, 400], "forward": {"rev-vdW-DF2_zero_point_change_to_the_top_eV": -0.04, "rev-vdW-DF2_prefactor_over_the_top_at_300_°C_per_s": "1.8e+12", "log10_rate_constant_per_s": {"rev-vdW-DF2": [6.3, 7.4, 8.1], "r²SCAN+rVV10": [7.0, 7.9, 8.6], "optB88-vdW": [5.5, 6.7, 7.5], "RPBE": [2.3, 4.0, 5.3], "range": [4.7, 3.9, 3.3], "range_without_RPBE": [1.5, 1.2, 1.1]}}, "backward": {"rev-vdW-DF2_zero_point_change_to_the_top_eV": 0.02, "rev-vdW-DF2_prefactor_over_the_top_at_300_°C_per_s": "1.7e+12", "log10_rate_constant_per_s": {"rev-vdW-DF2": [-6.0, -2.8, -0.6], "r²SCAN+rVV10": [-6.9, -3.6, -1.2], "optB88-vdW": [-6.8, -3.5, -1.2], "RPBE": [-9.3, -5.6, -2.9], "range": [3.3, 2.8, 2.3], "range_without_RPBE": [0.9, 0.8, 0.6]}}}, "in_rev-vdW-DF2": {"apart": {"NHN*": "N to 1 Ir (×2)", "NH*": "N to 2 Ir", "N*": "N to 2 Ir"}, "along_the_path": {"before": {"eV_against_the_top_on_the_structures_mesh": -0.18, "parting_N1–N2_Å": 1.44, "bonded": "N to 3 Ir; N to 2 Ir"}, "top": {"eV_against_the_top_on_the_structures_mesh": 0.0, "parting_N1–N2_Å": 1.77, "bonded": "N to 3 Ir; N to 2 Ir"}, "after": {"eV_against_the_top_on_the_structures_mesh": -0.74, "parting_N1–N2_Å": 2.89, "bonded": "N to 3 Ir; N to 2 Ir"}}, "at_the_top": {"bonds_to_the_slab_Å": {"N1–Ir(s)": [2.0, 2.0, 2.06], "N2–Ir(s)": [2.01, 2.01]}, "own_bonds_Å": {"N1–N2": 1.77, "N2–H3": 1.03}, "bader_charge_e": -0.95, "bader_charges_e": {"N1": -0.63, "N2": -0.73, "H3": 0.41}, "work_function_eV": {"clean": 5.53, "with_it": 5.17}, "d_band_centre_of_the_bonded_atoms_when_clean_eV": -2.1, "largest_move_of_a_slab_atom_Å": 0.13, "wavenumbers_cm-1": "424i 405 425 496 506 569 783 892 3347", "structure_Å": "N1 0.00 0.00 0.06; N2 -0.95 -1.16 1.01; H3 -0.73 -0.90 1.98; Ir(s) -1.30 0.65 -1.31; Ir(s) 0.90 -1.14 -1.31; Ir(s) 1.24 1.51 -0.60; Ir(s) -0.56 -2.90 0.08; Ir(s) -2.73 -1.13 0.08"}}, "run_times": ["a search for a fragment's poses with the learned potential PET-MAD (75 atoms): 223 s on 16 vCPUs (AMD EPYC).", "a search for a step's saddles with the learned potential PET-MAD (75 atoms): 675 s on 16 vCPUs (AMD EPYC).", "rev-vdW-DF2 search for a saddle and its ends in our DFT code, with the learned potential PET-MAD choosing the steps (75 atoms): 1,080 s on 16 vCPUs (Intel Xeon).", "rev-vdW-DF2 relaxation of a slab in our DFT code (72 atoms): 37 s on 16 vCPUs (AMD EPYC).", "rev-vdW-DF2 single point on a slab in our DFT code, with a search for lower electronic states, 3 runs (72 to 75 atoms): 23 to 355 s each on 16 vCPUs (AMD EPYC).", "r²SCAN+rVV10 single point on a slab in our DFT code, with a search for lower electronic states, 2 runs (72 to 75 atoms): 120 to 162 s each on 16 vCPUs (AMD EPYC).", "optB88-vdW single point on a slab in our DFT code, with a search for lower electronic states, 2 runs (72 to 75 atoms): 48 to 78 s each on 16 vCPUs (AMD EPYC).", "RPBE single point on a slab in our DFT code, with a search for lower electronic states, 2 runs (72 to 75 atoms): 37 to 87 s each on 16 vCPUs (AMD EPYC, Intel Xeon).", "searches for saddles and their ends with a learned potential, and not DFT (75 atoms): 19 s on one shared H100.", "rev-vdW-DF2 force constants of an adsorbate by finite differences in our DFT code (75 atoms): 360 s on 16 vCPUs (AMD EPYC)."]}